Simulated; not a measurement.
{"formula": "Sr3SmRhO6", "space_group": "R-3c", "property": "barrier to an ion's migration", "of": {"ion": "O", "charge": -2, "mechanism": "vacancy", "path": "the easiest that leads in all three directions"}, "method": {"name": "r²SCAN in a supercell, on paths from nudged elastic bands in the learned potential PET-OMat", "program": "Our DFT code, with UPET 0.3.1 and ASE 3.30 for the paths", "known_error": "For doubly charged ions in crystals without moments we have compared only four barriers with measurements, which plain r²SCAN missed by 0.1 to 0.3 eV, three of them too low."}, "notes": ["The barrier is the least energy, above the lowest form of one isolated vacancy, at which the hops that were found join into one network in three directions. The energy to make the vacancy, its binding to other defects, and zero-point motion are left out.", "The supercell has 66 atoms and repeats every 9.8 Å, with the crystal's lattice held. The vacancy is made by removing O²⁻, against a uniform background charge, so no polaron goes with it.", "The potential's own figures come from structures that the learned potential PET-OMat relaxed and DFT didn't. The potential was trained on PBE, and has no notion of charge.", "The limiting hop is that of DFT's path, and needn't be the one that sets the potential's own barrier.", "The search follows a limited number of forms and hops, and can miss a lower path.", "Fixed settings of the search for hops, unless a run says otherwise: BFGS relaxes the defect's forms to 0.015 eV/Å or for 150 steps, whichever comes first. Each hop is first relaxed halfway along, in up to 5 of the roomiest ways past the atoms in between. Only hops that may bear on a barrier, and a few more, get a band, by one of those ways. Another way gets one only if its middle lies below that band's top, so a lower way can be missed. A band starts with 5 to 9 images between its ends, and has springs of 1 eV/Å² and the improved tangent. FIRE moves it to 0.3 eV/Å or for 25 steps, and then, with its top image climbing and looser limits for the others, to 0.04 eV/Å or for 80 steps. A band that passes a resting place is split there. A top image that hasn't settled is then moved on its own, by BFGS. A hop is given up if its ends relax to other places, if over 0.12 eV/Å is left on its top image, or if an atom jumps over 2.2 Å between images. In a larger cell BFGS relaxes each form and saddle to 0.01 eV/Å or for 110 steps, with a saddle kept from moving along its unstable mode, or along its band if none is found. It counts as lost there if its fastest atom's distance to one of its 4 nearest neighbours changes by over 0.3 Å. Any band still running 120 minutes into the search is stopped, and so is any relaxation at 180 minutes.", "Fixed settings of the denser bands in PET-OMat: up to 12 hops that still have no saddle, and may decide the easiest path or the barrier that was asked for, get such bands from two starts, and keep the lower. Those have 7 to 35 images between their ends, whatever number the run has set, and springs of 5 eV/Å². FIRE moves them whole for up to 250 steps, and only then do their top images climb, by BFGS. They are given up 220 minutes into the search, and in this potential the search's other two limits on time are 180 minutes longer than usual.", "Fixed settings of DFT's correction of a hop: it takes up to 10 quasi-Newton steps, which start from the potential's force constants and move no atom over 0.2 Å. They end once the next is predicted to change the energy by under 0.02 eV, or 0.06 after the last that is allowed, and that change is added. A saddle whose first forces reach 0.15 eV/Å (rms) is also tested by a step off it, if any step is left.", "The remaining notes are on the crystal's structure and ground state.", "Sm is calculated as trivalent, with its 4f electrons held in the core, so their moment and levels are left out. Its PAW file is pslibrary's, regenerated with an added f projector that was set by agreement with VASP.", "Sm's empty 4f level may really lie below the conduction band, and narrow the gap.", "The gap in r²SCAN is usually too narrow, unless a real 4f level lies inside it."], "caution": "Some of these results are doubtful; see the notes after them.", "structure": {"cell": {"a": 9.808, "c": 11.466}, "sites": [["Sr", "18e", 0.3698, 0, 0.25], ["Sm", "6a", 0, 0, 0.25], ["Rh", "6b", 0, 0, 0], ["O", "36f", 0.0235, 0.1816, 0.3908]], "relaxed_in": "r²SCAN", "starting_structure": "a calculated one from the Materials Project"}, "values": {"barrier_in_all_three_directions_eV": 1.41, "hops_calculated_in_DFT": [{"between": "two O sites", "length_Å": 2.91, "direction": "in the ab plane", "saddle_above_the_lowest_form_eV": 0.84}, {"between": "two O sites", "length_Å": 3.18, "saddle_above_the_lowest_form_eV": 0.91}, {"between": "two O sites", "length_Å": 3.04, "saddle_above_the_lowest_form_eV": 1.41}, {"between": "two O sites", "length_Å": 3.25, "saddle_above_the_lowest_form_eV": 1.43}, {"between": "two O sites", "length_Å": 3.01, "saddle_above_the_lowest_form_eV": 1.48}, {"between": "two O sites", "length_Å": 3.76, "direction": "along ⟨201⟩", "saddle_above_the_lowest_form_eV": 2.54}], "neighbours_of_the_moving_ion": {"at_the_limiting_saddle": "3 Sr at 2.37 Å and 2 Rh at 3.04 Å", "nearest_other_atom_there": "O at 3.13 Å", "nearest_Sr_there_had_they_not_moved": "2.15 Å", "nearest_Sr_when_it_is_on_its_lattice_site": "4 at 2.55 to 2.74 Å"}, "by_the_learned_potential_alone": {"barrier_in_all_three_directions_without_size_correction_eV": 1.76, "energies_along_the_limiting_hop_without_size_correction_eV": [0.0, 0.41, 1.48, 1.96, 1.48, 0.41, 0.01], "limiting_hop_bows_by_Å": 0.0}}, "ground_state": {"method": "r²SCAN", "program": "our DFT code", "energy_above_hull_meV_per_atom": 0, "magnetic_order_without_4f_moments": "none"}, "notes_on_the_results": {"notes": ["The barrier isn't corrected for the strain between the defect and its periodic copies, which is often worth 0.1 eV. The potential's correction, from a cell of 198 atoms (15.1 Å), wasn't applied, since the potential misses r²SCAN's energy for a form or saddle here by over 0.2 eV. With the larger cell's energies, the potential's own barrier would go from 1.76 to 1.70 eV. No elastic band was run there, and its forms and saddles were only relaxed again, so one of them may have turned into another. By a sum over point charges, the charge's interaction with its copies makes the barrier too high by about 0.8 eV divided by the static permittivity, which wasn't calculated.", "On the potential's vacancy and saddle, r²SCAN found forces of 0.42 eV/Å (rms). Relaxing them in r²SCAN moved atoms by up to 0.30 Å. That took 4 steps for the vacancy and 6 steps for the saddle.", "Of 8 candidate hops, the potential has a finished band for 7. With no correction for the cell's size, it has the limiting hop's top at 1.96 eV. The lowest hop that this calculation left to the potential is one of 4.20 Å, with its top at 3.26 eV. Those with no finished band include one of 4.19 Å, whose roughly relaxed middle lies at 5.01 eV.", "The easiest path, which crosses the crystal in the ab plane, takes 0.91 eV, by a calculation that rests partly on structures which only the potential relaxed.", "To the potential this lattice is squeezed, with a mean pressure of 2.8 GPa, which can shift its own values.", "In the supercell the potential has 1.76 eV for the saddle that limits its own easiest path, and on the same structures, with no atom moved, a second potential, MACE-MPA-0, has 1.70 eV."]}, "run_times": {"this_property": ["The learned potential PET-OMat, relaxations and nudged elastic bands for a vacancy's hops, then single points of the smaller cell in MACE-MPA-0 (65 atoms, at least 7 paths, minima and saddles relaxed again with 197 atoms): 3.5 min on 16 vCPUs (AMD EPYC).", "The learned potential PET-OMat, finite-difference Hessian to precondition DFT's steps, 7 runs (65 atoms): 92 s to 1.8 min each on 4 vCPUs (AMD EPYC), summing to 11 min.", "Our DFT code, r²SCAN single point, 44 runs (65 atoms, 1 k-point, charged cell): 18 to 42 s each on 4 vCPUs, summing to 22 min.", "Together these used 3.2 vCPU-hours."]}}